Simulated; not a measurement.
{"formula": "ZrTe", "space_group": "P-6m2", "property": "core-level binding energy in X-ray photoemission", "of": {"line": "Te 3d5/2"}, "method": {"name": "HSE06 without the valence electrons' spin–orbit coupling, with a core electron lifted to the Fermi level on one atom in a supercell of 48 atoms, and the valence electrons relaxed (ΔSCF)", "program": "dft", "known_error": "In our tests without moments, this calculation in HSE06 put 15 measured lines of elements past Ti too low by 0.4 to 2.8 eV, so only differences between one element's crystals should be set against measurements."}, "notes": ["The energies are the calculation's own, with no measured line to set their scale. In the supercell, the DFT code's search for a lower state of the electrons was off. Satellites, vibrations and surfaces are left out."], "caution": "The crystal's structure or ground state is in some doubt; see the notes after the results.", "structure": {"cell": {"a": 3.806, "c": 3.869}, "sites": [["Zr", "1a", 0, 0, 0], ["Te", "1d", "1/3", "2/3", 0.5]], "relaxed_in": "r²SCAN", "starting_structure": "a measured one from the Crystallography Open Database"}, "values": {"binding_energy_from_the_fermi_level_eV": 570.73, "counted_from": "the Fermi level"}, "ground_state": {"method": "r²SCAN", "program": "dft", "energy_above_hull_meV_per_atom": 0, "magnetic_order": "none"}, "notes_on_the_results": {"notes": ["The same calculation in plain r²SCAN gives 573.30 eV. Part of that difference is the core's own, and alike in all of the element's crystals.", "The remaining notes are on the crystal's structure and ground state.", "The ground state's bands, in r²SCAN, touch or overlap only slightly, and that functional can close a real gap."]}, "run_times": {"this_property": ["HSE06 single point (2 atoms, 576 k-points): 63 s on 16 vCPUs (AMD EPYC).", "HSE06 ΔSCF core-level binding energy from a ground state and a spin-polarised core-hole run (48 atoms, 24 k-points): 91 min on 32 vCPUs (Intel Xeon).", "r²SCAN single point (2 atoms, 576 k-points): 5 s on 4 vCPUs (AMD EPYC).", "r²SCAN ΔSCF core-level binding energy from a ground state and a spin-polarised core-hole run (48 atoms, 24 k-points): 5.0 min on 16 vCPUs (AMD EPYC).", "Together these used 50 vCPU-hours."]}}